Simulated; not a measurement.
{"formula": "Nb3Br8", "space_group": "R-3m", "property": "the electronic and static permittivities, Born charges and optical vibrations at Γ", "method": {"name": "the dielectric response, starting from the crystal as relaxed in PBE+D3", "program": "our DFT code", "as_run": ["Our DFT code calculated the response to a field and the vibrations at Γ by perturbation theory in PBE+D3, for the relaxed crystal. The k-mesh may be coarse for the vibrations. It wasn't refined further, since a small error in their forces would change the static permittivity by under 4%."], "in_general": "Perturbation theory gives the electronic permittivity and, except in most magnets, the Born charges. Where it can't take the ground state's functional, another stands in. Harmonic vibrations give the ions' part. Against measurements, r²SCAN's electronic permittivity was typically 5% off (HSE06's 2%), at worst 31% high or 66% low, and the top frequency 3%. Across 120 crystals, r²SCAN's static permittivity was typically 4% off below 20, and 21% above. Our DFT code gives the electrons' response and force constants. A repeat uses VASP. Our own scripts take slopes where runs give only forces or Berry phases, impose symmetry and sum rules, find the modes, and apply Gonze and Lee's formulas.", "caveats": ["In our tests r²SCAN's ε∞ was 7% above measurement in GaAs, but 29% in Cu₂O, whose band edge has d states."]}, "caution": "Some of these results are doubtful; see the notes after them.", "structure": {"cell": {"a": 7.059, "c": 38.606}, "sites": [["Nb", "18h", 0.1353, 0.8647, 0.4158], ["Br", "6c", 0, 0, 0.2144], ["Br", "6c", 0, 0, 0.3647], ["Br", "18h", 0.1634, 0.8366, 0.9549], ["Br", "18h", 0.1668, 0.8332, 0.539]], "relaxed_in": "PBE+D3", "starting_structure": "a measured one from the Crystallography Open Database"}, "values": {"electronic_permittivity": null, "static_permittivity": null, "refractive_index": null, "birefringence": null, "lowest_optical_vibration_at_Γ_in_cm⁻¹": null, "highest_vibration_at_Γ_without_the_longitudinal_shift_in_cm⁻¹": null, "highest_vibration_at_Γ_with_the_longitudinal_shift_in_cm⁻¹": null}, "notes_on_the_results": {"notes": ["Our DFT code calculated the response to a field and the vibrations at Γ by perturbation theory in PBE+D3, for the relaxed crystal. The k-mesh may be coarse for the vibrations. It wasn't refined further, since a small error in their forces would change the static permittivity by under 4%.", "This tool's values are printed only as calculated, and are too unsure to count as results. In PBE+D3 the gap is only 0.06 eV, which is under the limit that we set for relying on the response to a field. The response to a field didn't converge with the k-points. Our DFT code puts the error of ε∞ at 8.", "Electronic permittivity ε∞, with the ions held: 8.81 in the plane of a and b and 17.33 along c, with a mean of 11.65. Well below the gap and above the vibrations, the mean gives a refractive index of 3.413, and the birefringence is 1.195, with the higher index for a field along c. In PBE+D3, whose gaps are usually too narrow, the least direct gap is only 0.06 eV, so the index and the figures that follow from it may be too large. In our tests r²SCAN's ε∞ was 7% above measurement in GaAs, but 29% in Cu₂O, whose band edge has d states.", "Born charges in e, as means over directions: Nb +1.85 (principal values −0.22, +1.71 and +4.08), Br1 −0.84 (principal values −1.23, −1.23 and −0.06), Br2 −0.03, Br3 −1.32 (principal values −2.48, −1.12 and −0.37), Br4 −0.24 (principal values −0.67, −0.61 and +0.55).", "Static permittivity, with the ions free and the cell held: 10.9 in the plane of a and b and 18.3 along c, with a mean of 13.3. Of the 1.69 that the ions add to the mean, 0.85 comes from the vibration at 201 cm⁻¹ (kinetic energy 63% Nb and 37% Br) and 0.20 from that at 180 cm⁻¹ (96% Br). The polar vibrations' mean frequency, weighted by what each adds and taken over inverse squares, is 178 cm⁻¹. That leaves out those under 90 cm⁻¹, which together add only 0.08.", "Optical vibrations at Γ, without the longitudinal shift, run from 20 to 306 cm⁻¹, and number 63. The lowest one's kinetic energy is 67% Br and 33% Nb, and the highest one's 60% Nb and 40% Br. With the field that a long polar wave brings, the polar vibrations reach 299 cm⁻¹ at most, so the highest frequency is still the 306 of one that isn't polar."], "on_the_method": {"caveats": ["This tool's values are printed only as calculated, and are too unsure to count as results.", "In PBE+D3, whose gaps are usually too narrow, the least direct gap is only 0.06 eV, so the index and the figures that follow from it may be too large."]}}, "run_times": {"this_calculation": ["Our DFT code, PBE+D3 DFPT Γ-point phonons, permittivity and Born charges with their ground state (22 atoms, 81 k-points, 400-point k-mesh for the field's response in a reduced basis): 16 min on 16 vCPUs (Intel Xeon).", "Our DFT code, PBE+D3 DFPT permittivity and Born charges with their ground state (22 atoms, 338 k-points, 1,352-point k-mesh for the field's response in a reduced basis): 4.7 min on 32 vCPUs (AMD EPYC).", "Together these used 6.7 vCPU-hours."]}}